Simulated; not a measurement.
{"film": "amorphous In–Zn oxide (In:Zn = 1:1)", "defect": "one H in an oxygen vacancy", "method": "Plane-wave PAW DFT in VASP 6.6.1, with the potentials In_d, Ga_d_GW, Zn, O and H, at 450 eV, in a periodic amorphous cell of about 72 metal atoms, made self-consistent at the one k-point (¼, ¼, ¼). Each run begins with a rough one in PBEsol, which in a charged cell gives a BRMIX warning, as it starts from neutral atoms. Every run is a single point at a structure that r²SCAN relaxed in our DFT code, in a cell that a learned potential had quenched. A defect's structure is a minimum from a search about one site. It needn't be the lowest there, nor its charge the stable one. The cell has one defect for about 100 O, and a uniform background cancels any charge. Its O are matched to the perfect film's by the least movement, which also names any vacant site, and a distance from the defect is from the nearest of that site and its H. r²SCAN and LAK are meta-GGAs, and HSE06 is a screened hybrid. A shift is a core electron's binding energy, as XPS sees it, less its element's mean in the perfect cell. An initial-state shift has no hole, and is that of the depth of r²SCAN's 1s level, for the metals too. A shift with the hole comes from the cost in total energy of taking an electron from one atom's O 1s, In 3d, Ga 2p or Zn 2p shell and out of the cell, while the valence electrons relax, without spin, and the atoms and the other core electrons are held. That cost less the 1s level's depth is set against its mean over eight O, or two atoms of that metal, drawn at random from the perfect cell, and the difference is added to the initial-state shift. A defect's cell is aligned with the perfect one on the levels of the half of the atoms that lie furthest from the defect. The atoms described are any hydroxyl's O, the nearest metal to any H on metal and, where electrons are trapped, the nearby metal or pair of metals whose spheres gain most s electrons in r²SCAN. Beside an H, those must also match the metals that hold the electrons in our DFT code. If that leaves no O or no metal, the most changed one is added, which is that within 4 Å whose 1s level the defect moves most, up or down. In, Ga and Zn count as bonded to O within 2.65, 2.35 and 2.5 Å, and to H within 2.45, 2.2 and 2.25, and H to O within 1.3.", "film's_making": "The film is modelled by 7 cubic, periodic and stoichiometric cells of 162 atoms, with no surface and no hydrogen of their own. A learned potential cooled each from a melt, at 10 K/ps from 1,900 to 700 K, at no pressure. 5 more of this film's cells were dropped for beginning to crystallise. r²SCAN relaxed the cells to zero pressure, though a cube keeps a shear stress of about 1 GPa, and aged them: it put a vacancy (neutral, and +2) or a proton at each O, or a hydride beside each metal atom, relaxed, undid that and relaxed again, and kept any form that was over 0.04 eV lower with no O–O or metal–metal bond. A wider search can still find lower ones. A sputtered or ALD film isn't made so, and its structure may differ.", "known_errors": "An initial-state shift can have the wrong sign beside a defect: in our first 450 or so defects, r²SCAN's hole added 0.4 to 1.0 eV at a hydroxyl, and took 0.3 to 1.0 eV from a metal with trapped electrons, 0.2 ± 0.1 from a hydride's metal and 0.1 ± 0.2 from an O beside a vacancy. Beside a charged defect that was alone, with no free carriers, the shifts would be roughly 0.2 eV higher for each positive charge and lower for each negative one, which can be 100% of them, and that isn't added. The few drawn atoms leave the zero of the shifts with a hole unsure by about 0.04 eV, or 8% of a shift of 0.5 eV. In five defects' cells, a cutoff of 600 eV or four k-points moved r²SCAN's shifts by at most 0.01 eV, or 2% of their mean size. Between gases, such shifts were within about 5% of those of PySCF with all electrons, though each metal had only two or three gases. No larger cell was tried, and no second code has repeated a film.", "lab_check": "Against hydroxyls' measured O 1s shifts in eight crystalline hydroxides and oxyhydroxides, r²SCAN's were 14% (0.16 eV) off on average, mostly too small, which passes our bar of 25%. LAK's and HSE06's were 12% off. In amorphous InGaZnO₄, ZnGa₂O₄ and ZnAl₂O₄, seven separations of O 1s from a metal's line, less the same in that metal's own oxide, were 92% (0.23 eV) off in r²SCAN, which misses that bar, though the sources themselves scatter by 0.1 to 0.3 eV. The shifts of metal–metal bonds in GaSe and InSe had the right sign and were 33% too small, but are too few for a test. No shift at a vacancy or a hydride was checked.", "series": "XPS shifts: single H atoms in oxygen vacancies in amorphous In–Zn oxide (In:Zn = 1:1)", "cell": {"name": "cell 5, site 127", "atoms_with_no_defect": "In36 Zn36 O90", "side_Å": 12.79, "film's_density_g/cm³": 6.32}, "charge": "+1", "hydrogen_is": "H on metal", "metals_about_the_vacant_site_in_the_perfect_film": "InZn2", "atoms_within_4_Å_of_the_defect_or_described_below,_by_their_numbers_in_this_cell,_xyz_in_Å": "the vacant site: 0.34 0.14 0.31; H 161: 0.00 0.00 0.00; Zn 51: -0.35 1.33 -0.82; Zn 55: 0.74 -1.28 -0.85; In 12: 1.47 0.81 2.37; O 98: 0.81 -1.11 2.57; O 149: 2.45 -1.69 0.16; O 110: -0.14 -2.82 0.05; O 124: 1.04 2.80 -0.71; O 132: -2.17 -1.18 1.73; O 152: -0.28 1.39 -2.77; O 76: 3.08 1.32 1.24; O 151: 0.22 2.41 2.50; O 81: -2.10 2.34 -0.90; O 100: 0.90 -1.59 -2.72; In 32: 1.32 -2.88 1.65; Zn 49: 3.80 -0.40 0.76; Zn 40: 2.82 2.89 0.17; In 3: -1.03 -1.36 3.50; Zn 46: 0.48 -0.06 -3.79; In 30: -2.15 -3.06 0.82; Zn 56: 1.22 2.63 -2.71", "atoms": [{"line": "O 1s of atom 151", "is": "the most changed O within 4 Å", "neighbours_(and_how_many_O_each_metal_has)": "Zn at 1.90 Å (4 O), Zn at 1.99 Å (5 O), In at 2.03 Å (4 O)", "from_the_defect_Å": 3.15, "in_the_perfect_film": "Zn at 1.89 Å (4 O), Zn at 1.96 Å (5 O), In at 2.06 Å (5 O)", "moved_from_there_Å": 0.06, "initial-state_shift_in_r²SCAN_eV": -0.1, "of_which_the_change_from_the_perfect_film_eV": 0.25, "shift_with_the_hole_eV": {"r²SCAN": -0.08, "LAK": -0.07, "HSE06": -0.08}}, {"line": "Zn 2p of atom 51", "is": "the nearest metal to an H on metal", "neighbours": "O at 1.95, 2.02 and 2.02 Å; H at 1.60 Å; nearest metal Zn at 2.77 Å", "from_the_defect_Å": 1.6, "in_the_perfect_film": "O at 1.84, 1.98, 1.99 and 2.06 Å; nearest metal Zn at 2.80 Å", "moved_from_there_Å": 0.15, "initial-state_shift_in_r²SCAN_eV": 0.77, "of_which_the_change_from_the_perfect_film_eV": 1.01, "shift_with_the_hole_eV": {"r²SCAN": 0.44, "LAK": 0.4, "HSE06": 0.44}}], "other_atoms_within_4_Å": {"columns": "the atom (and its neighbours), its distance from the defect in Å, its initial-state shift in r²SCAN, and the change in that from the perfect film, in eV", "rows": ["Zn 55 (3 O and 1 H, was 4 O) 1.71 0.55 0.83", "In 12 (4 O, was 5 O) 2.44 0.08 0.23", "O 98 (In3, was In3Zn) 2.62 -0.02 -0.08", "O 149 (InZn3) 2.79 0.09 0.11", "O 110 (In2Zn2) 2.83 0.16 0.08", "O 124 (InZn3) 2.93 -0.18 0.14", "O 132 (In3) 3.02 -0.24 -0.01", "O 152 (InZn3) 3.12 -0.27 0.09", "O 76 (InZn2, was In2Zn2) 3.12 -0.04 -0.10", "O 81 (In3Zn) 3.27 0.45 0.11", "O 100 (InZn2) 3.27 -0.23 -0.02", "In 32 (5 O) 3.45 0.10 0.07", "Zn 49 (4 O) 3.53 -0.01 -0.19", "Zn 40 (4 O) 3.71 -0.14 -0.09", "In 3 (5 O, was 6 O) 3.78 0.05 -0.15", "Zn 46 (4 O) 3.82 -0.26 -0.03", "In 30 (5 O) 3.83 -0.09 0.00", "Zn 56 (4 O) 3.96 -0.36 0.09"]}, "initial-state_shifts_in_r²SCAN_of_the_cell's_89_O": {"mean_change_from_the_perfect_film_of_the_10_within_4_Å_eV": 0.06, "greatest_eV": {"here": 0.55, "at_the_same_sites_in_the_perfect_film": 0.54}, "number_over_+0.8_eV": {"here": 0, "at_the_same_sites_in_the_perfect_film": 0}}, "rough_addition_to_the_shifts_beside_the_defect_if_it_were_alone,_with_no_background_or_free_carriers,_as_a_point_charge_in_the_film's_calculated_static_permittivity_eV": 0.18, "mean_seconds_for_one_hole_on_16_vCPUs,_with_the_last_two_starting_from_r²SCAN's_orbitals": {"the start in PBEsol": 192, "r²SCAN": 394, "LAK": 390, "HSE06": 2124}, "run_times": ["r²SCAN ground state, with core levels and field gradients, in VASP, 2 runs (162 atoms): 423 to 1,143 s each on 16 vCPUs (AMD EPYC, Intel Xeon).", "single points with a core hole in r²SCAN, then LAK, then HSE06, in VASP, 2 runs (162 atoms): 2,936 to 3,267 s each on 16 vCPUs (AMD EPYC).", "LAK ground state, with core levels and field gradients, in VASP (162 atoms): 750 s on 16 vCPUs (AMD EPYC).", "HSE06 ground state, with core levels and field gradients, in VASP (162 atoms): 2,757 s on 16 vCPUs (AMD EPYC)."]}